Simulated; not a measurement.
{"formula": "Ba2WO3F4", "space_group": "Cc", "property": "relaxed structure and formation energy", "method": {"name": "r²SCAN", "program": "dft", "known_error": "On oxides and halides in our tests, it missed measured formation enthalpies by 0.07 eV per atom and volumes by 1% on average. Its competing phases and elements may have used one too. Put on one zero, their energies agreed within 0.13 meV per atom in nine of ten, but about one magnetic run in fifty ended in another state."}, "notes": ["A learned potential took the relaxation's first steps, and DFT finished it. No distortion of lower symmetry was looked for, except any that an order of spins or orbitals brings, so the crystal may be unstable against one.", "The values with spin–orbit coupling rest on a further run, with no atom moved. All the others leave it out.", "The hull is built from a list of measured and predicted phases of these elements, in the same method. Most of those were relaxed by a learned potential and then loosely by DFT, which in a few left the potential's cell as it was.", "In our tests the cohesive energies of 22 transition metals missed by 0.4 eV per atom on average, and a compound carries its elements' errors in proportion.", "A label such as Ba1 counts that element's sites, in the structure's order.", "The formation energy is relative to bcc Ba, bcc W, O₂ molecules and F₂ molecules.", "Our list of phases has no other structure of this formula, so none was compared.", "In a wide-gap oxide of Ti, V, Nb, Ta, Mo or W, the gap in r²SCAN is typically 0 to 15% below the measured edge of absorption, by our tests.", "With spin–orbit coupling a gap in r²SCAN is usually too narrow, so it needn't be nearer the real one than the gap without."], "values": {"formation_energy_eV_per_atom": -3.457, "energy_above_hull_meV_per_atom": 0, "cohesive_energy_eV_per_atom": 5.86, "band_gap_eV": 4.24, "gap_is_direct": true, "least_direct_gap_eV": 4.24, "density_g_per_cm3": 6.15, "volume_Å3_per_atom": 15.74, "magnetic_order": "none", "formation_energy_with_spin_orbit_eV_per_atom": -3.451, "band_gap_with_spin_orbit_eV": 4.13, "least_direct_gap_with_spin_orbit_eV": 4.13, "dimensions_of_bonding": 3, "is_polar": true, "nearest_neighbours_Å": {"W–O": 1.75, "W–F": 2.06, "Ba–F": 2.61}, "neighbours": {"Ba1": "7 F at 2.69 to 3.01 Å and 3 O (1 at 2.83, 1 at 2.85 and 1 at 2.92 Å)", "Ba2": "6 F at 2.61 to 2.90 Å and 4 O at 2.91 to 3.07 Å [1 more O at 3.37 Å]", "W": "4 O at 1.75 to 1.95 Å and 2 F at 2.06 and 2.11 Å [WO₄F₂ octahedron, uneven bonds, angles 78 to 100°]", "O1 and O2": "1 W at 1.75 to 1.77 Å and 3 Ba at 2.83 to 3.07 Å", "O3": "2 W at 1.88 and 1.95 Å (144° apart) and 1 Ba at 2.91 Å", "F1 and F3": "4 Ba at 2.61 to 2.79 Å", "F2": "1 W at 2.11 Å and 3 Ba (1 at 2.71, 1 at 2.86 and 1 at 3.01 Å)", "F4": "1 W at 2.06 Å and 2 Ba at 2.85 and 2.90 Å"}, "shortest_distances_of_other_pairs_Å": {"W–W": 3.64, "Ba–W": 3.67, "Ba–Ba": 3.9}, "lowest_mixture_of_other_formulas": [{"formula": "BaF2", "space_group": "Fm-3m", "share_of_atoms": 0.6, "formation_energy_eV_per_atom": -4.183, "structure_is_from": "the Materials Project"}, {"formula": "WO3", "space_group": "Pbcn", "share_of_atoms": 0.4, "formation_energy_eV_per_atom": -2.313, "structure_is_from": "the Materials Project"}], "energy_above_that_mixture_meV_per_atom": -21}, "measured": ["Measured: volume 15.59 Å³/atom (diffraction)."], "structure": {"cell": {"a": 11.481, "b": 9.438, "c": 7.186, "beta": 126.06}, "sites": [["Ba", "4a", 0, 0.1181, 0], ["Ba", "4a", 0.2076, 0.3246, 0.6716], ["W", "4a", 0.3827, 0.031, 0.5483], ["O", "4a", 0.0583, 0.4077, 0.1783], ["O", "4a", 0.2833, 0.1835, 0.3929], ["O", "4a", 0.3674, 0.0607, 0.7919], ["F", "4a", 0.0022, 0.1507, 0.3785], ["F", "4a", 0.1886, 0.0834, 0.893], ["F", "4a", 0.32, 0.4628, 0.0567], ["F", "4a", 0.4619, 0.1664, 0.1905]], "relaxed_in": "r²SCAN", "before_relaxation": {"source": "a calculated one from the Materials Project", "space_group": "Cc", "cell": {"a": 11.744, "b": 9.573, "c": 7.321, "beta": 126.05}, "sites": [["Ba", "4a", 0, 0.1204, 0], ["Ba", "4a", 0.2086, 0.3266, 0.6646], ["W", "4a", 0.3821, 0.0271, 0.5471], ["O", "4a", 0.0572, 0.4076, 0.1791], ["O", "4a", 0.2828, 0.1821, 0.3936], ["O", "4a", 0.368, 0.0625, 0.7932], ["F", "4a", 0.0049, 0.1481, 0.3808], ["F", "4a", 0.1932, 0.0879, 0.9009], ["F", "4a", 0.3221, 0.4632, 0.0529], ["F", "4a", 0.4656, 0.166, 0.1966]]}}, "notes_on_the_results": {"notes": ["Through its 3 O and 7 F, Ba1 shares faces with 5 Ba, edges with 2 Ba and 2 W, and corners with 4 Ba and 2 W. Through its 4 O and 6 F, Ba2 shares faces with 3 Ba, edges with 4 Ba and 3 W, and corners with 4 Ba and 1 W. Through its 4 O and 2 F, W shares edges with 5 Ba, and corners with 3 Ba and 2 W (W–O–W 144°).", "The relaxed crystal is itself among the listed phases, one from the Materials Project, and the Materials Project or the COD lists a sample in its space group.", "No moments survive from a start with parallel spins.", "The band gap is direct, at the zone-boundary point k = (0, 1, 0). The valence bands are as high at a point near k = (0.7, 0.02, 0.05), to within 0.01 eV. Here k is in the reciprocal axes of the conventional cell."]}, "run_times": {"relaxation_and_ground_state": ["The learned potential PET-MAD, first guess at the structure, which DFT may not use (20 atoms): 12 s on 4 vCPUs (Intel Xeon).", "r²SCAN single point, 2 runs (20 atoms): 12 s (24 k-points) and 31 s (32 k-points, spin-polarised) on 4 vCPUs (AMD EPYC).", "r²SCAN single point (20 atoms, 120 k-points): 14 s on 16 vCPUs (AMD EPYC).", "r²SCAN relaxation (20 atoms, 32 k-points, 6 steps): 10 s on 16 vCPUs (AMD EPYC).", "r²SCAN single point with band energies (20 atoms, 32 k-points, bands at 75 k-points): 20 s on 16 vCPUs (AMD EPYC).", "r²SCAN single point with band energies (20 atoms, 32 k-points, bands at 21 k-points): 20 s on 4 vCPUs (AMD EPYC).", "r²SCAN+SOC single point with band energies, 2 runs (20 atoms, 24 k-points): 25 s (bands at 11 k-points) and 28 s (with a search for the band edges over many further k-points) on 16 vCPUs (AMD EPYC).", "Together these used 31 vCPU-minutes."]}}